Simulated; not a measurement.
{"formula": "SrAu9In2", "space_group": "R-3m", "property": "plasma frequency and Fermi velocity", "method": {"name": "r²SCAN", "program": "The DFT code and BoltzTraP2 26.3.1", "known_error": "In our tests on 28 metals, its plasma frequencies missed the measured ones by 13% in the median and were mostly too high, most of all in the magnets Fe and FeSn, at 1.7 and 2.6 times the measured."}, "notes": ["BoltzTraP2 interpolated the bands from 1794 irreducible k-points. The sums over the Fermi surface are at 300 K, without spin–orbit coupling. The plasma frequency is Drude's, unscreened. All electrons are taken to have one mean free path λ, which isn't calculated. Correlations that make electrons heavier are left out."], "values": {"plasma_frequency_eV": 4.44, "rms_fermi_velocity_1e5_m_per_s": 6.73, "resistivity_times_mean_free_path_1e-16_ohm_m2": 18.4, "lowest_plasma_frequency_eV": 4.14, "highest_plasma_frequency_eV": 5.01, "resistivity_times_mean_free_path_along_best_axis_1e-16_ohm_m2": 15.5, "resistivity_times_mean_free_path_along_worst_axis_1e-16_ohm_m2": 20.2}, "structure": {"cell": {"a": 5.646, "c": 27.086}, "sites": [["Sr", "3a", 0, 0, 0], ["Au", "3b", 0, 0, 0.5], ["Au", "6c", 0, 0, 0.3335], ["Au", "18h", 0.1644, 0.8356, 0.2481], ["In", "6c", 0, 0, 0.1449]], "relaxed_in": "r²SCAN", "starting_structure": "a calculated one from the Alexandria database"}, "ground_state": {"method": "r²SCAN", "program": "dft", "energy_above_hull_meV_per_atom": 65, "magnetic_order": "none"}, "notes_on_the_results": {"notes": ["The plasma frequency is 4.14 eV in the ab plane and 5.01 along c, with a root mean square of 4.44. On their own k-mesh, these sums have 0.35 states per eV and atom at the Fermi level.", "The resistivity times λ is 20.2 × 10⁻¹⁶ Ω m² in the ab plane and 15.5 along c, with a harmonic mean of 18.4."]}, "run_times": {"this_property": ["r²SCAN single point with band energies (12 atoms, 196 k-points, bands at 40 k-points): 45 s on 4 vCPUs (Intel Xeon).", "r²SCAN single point with band energies, 9 runs (12 atoms, 196 k-points): from 17 s (bands at 320 k-points) to 58 s (bands at 897 k-points) on 16 vCPUs, summing to 4.8 min.", "BoltzTraP2, band interpolation and Boltzmann transport, 5 runs (12 atoms, 5 bands): from 6 s (40 irreducible k-points) to 21 s (1,794 irreducible k-points) on 4 vCPUs (Intel Xeon), summing to 56 s.", "Together these used 84 vCPU-minutes."]}}